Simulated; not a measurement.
{"material": "Rh₂Si on β-Ga₂O₃(001)", "family": "contacts to zinc oxide and gallium oxide", "design": {"semiconductor": "beta-Ga2O3", "face": "(001)", "contact": "Rh2Si"}, "name": "Rh₂Si on β-Ga₂O₃(001)", "semiconductor": "beta-Ga2O3", "semiconductor_face": "(001)", "contact": "Rh2Si", "contact_structure": "Co₂Si type", "contact_space_group": "Pnma", "spin": "none, so any magnetic order is left out", "terminating_element": null, "segregated_element": null, "method": "Periodic cells of alternating semiconductor and contact, each with two interfaces and its own orientation of the contact, which takes the strain. The learned potential PET-MAD chose each cell's endings and arrangement. The DFT code then relaxed all but the semiconductor's middle in r²SCAN (PAW, 480 eV). A barrier joins r²SCAN's Fermi level to the bulk's HSE06 band edges through the electrostatic potential in that middle. It and the interface energy are means of the cell's two interfaces. The interface energy is against the bulk semiconductor and the strained contact, whose strain energy is the learned potential's, at the chemical potentials given, which are in the middle of any range that is left free, and against the pure element for any added atoms. That with no reservoir has each cell at the potentials that favour it least, of those that the two crystals allow. A relaxation has settled once its forces are under 0.12 eV/Å and the next step promises under 0.03 eV, or once they are under 0.35 eV/Å and two steps have gained under 0.03 eV.", "check_against_measurements": {"summary": "This method failed its comparison with measurements on such contacts. Against published electron barriers of 28 contacts on ZnO and β-Ga₂O₃, it was 0.57 eV off (root mean square), and 0.28 eV too low on average. The difference between two contacts was 0.75 eV off, which is worse than the 0.25 eV of predicting none, as it makes barriers vary with the metal far more than measured ones do. Compounds and interface energies are unchecked. That comparison came before the search was made to favour stoichiometric faces, and a rerun of most of its cases was still worse than predicting none. The calculated gaps of ZnO and β-Ga₂O₃ are only 2.50 and 4.19 eV, against a measured 3.35 (as quoted in Allen's thesis, University of Canterbury, 2008) and 4.88 (as quoted by Mock et al., Physical Review B 96, 245205, 2017), so hole barriers are probably too low. So these values are this method's, and aren't known to be a real contact's.", "properties": {}}, "notes": ["every interface is clean and at 0 K; the search lets the outer 3 to 4 Å of each crystal mix, which for a reactive metal can take up most or all of the contact, as that may be only 11 Å thick", "the search is short and can miss the lowest arrangement, and the barriers have no image lowering or band bending", "the k-mesh is shifted to leave out the zone's centre, so states at a band's very edge aren't sampled; a negative barrier means that the Fermi level lies in the band, and its size is rough", "in choosing the cells, any more or less O than a stoichiometric face has was priced at whichever end of the semiconductor's range of chemical potentials favours it least"], "caution": "Some of these results are doubtful; see the notes after them.", "electron_barrier_eV": 0.75, "hole_barrier_eV": 3.44, "hse06_band_gap_eV": 4.19, "interface_energy_J_per_m2": 1.43, "interface_energy_with_no_reservoir_J_per_m2": 1.95, "values_are": "means over the cells", "cells_without_a_result": 0, "barrier_standard_error_eV": 0.19, "barrier_standard_error_is": "from the 0.27 eV by which such a contact's cells usually scatter", "chemical_potentials_against_the_elements_eV": {"Ga": -2.61, "O": -1.74, "Rh": -0.56, "Si": -1.12}, "cells": [{"contact_face": "(101)", "contact_strains_percent": [6.9, -3.1], "area_angstrom2": 74.5, "formula": "Ga64O96Rh54Si32", "electron_barrier_eV": 0.69, "hole_barrier_eV": 3.49, "interface_energy_J_per_m2": 1.32, "k_mesh": [4, 4, 1], "largest_force_eV_per_angstrom": 0.089, "relaxation_settled": true, "thickest_mixed_layer_angstrom": 0.0, "contact_atoms": 86, "contact_atoms_over_3.6_angstrom_from_the_semiconductors": 60, "structure_from_the_learned_potential": {"lattice_angstrom": [[4.557, 6.128, 0.0], [-7.596, 6.128, 0.0], [3.884, -1.504, 38.675]], "species": ["Si", "Si", "Rh", "Rh", "Rh", "Rh", "Rh", "Si", "Si", "Rh", "Si", "Rh", "Rh", "Rh", "Si", "Rh", "Rh", "Si", "Rh", "Si", "Si", "Si", "O", "O", "O", "O", "Ga", "Ga", "Ga", "Ga", "O", "O", "O", "O", "Ga", "Ga", "Ga", "Ga", "O", "O", "O", "O", "O", "O", "O", "O", "Ga", "Ga", "Ga", "Ga", "O", "O", "O", "O", "Ga", "Ga", "Ga", "Ga", "O", "O", "O", "O", "O", "O", "O", "O", "Ga", "Ga", "Ga", "Ga", "O", "O", "O", "O", "Ga", "Ga", "Ga", "Ga", "O", "O", "O", "O", "O", "O", "O", "O", "Ga", "Ga", "Ga", "Ga", "O", "O", "O", "O", "Ga", "Ga", "Ga", "Ga", "O", "O", "O", "O", "O", "O", "O", "O", "Ga", "Ga", "Ga", "Ga", "O", "O", "O", "O", "Ga", "Ga", "Ga", "Ga", "O", "O", "O", "O", "O", "O", "O", "O", "Ga", "Ga", "Ga", "Ga", "O", "O", "O", "O", "Ga", "Ga", "Ga", "Ga", "O", "O", "O", "O", "O", "O", "O", "O", "Ga", "Ga", "Ga", "Ga", "O", "O", "O", "O", "Ga", "Ga", "Ga", "Ga", "O", "O", "O", "O", "O", "O", "O", "O", "Ga", "Ga", "Ga", "Ga", "O", "O", "O", "Ga", "O", "Ga", "Ga", "Ga", "O", "O", "O", "O", "Si", "Si", "Rh", "Si", "Si", "Rh", "Rh", "Rh", "Rh", "Rh", "Rh", "Si", "Rh", "Si", "Rh", "Rh", "Si", "Si", "Rh", "Rh", "Rh", "Rh", "Rh", "Rh", "Si", "Si", "Si", "Si", "Rh", "Rh", "Rh", "Rh", "Rh", "Rh", "Si", "Si", "Rh", "Rh", "Rh", "Rh", "Si", "Si", "Rh", "Rh", "Rh", "Rh", "Rh", "Rh", "Si", "Si", "Si", "Si", "Rh", "Rh", "Rh", "Rh", "Rh", "Rh", "Si", "Si", "Rh", "Rh", "Rh", "Rh"], "cartesian_positions_angstrom": [[-2.331, 6.756, -15.25], [-4.605, 3.629, -15.249], [-5.325, 9.069, -15.009], [-2.364, 9.212, -14.791], [-4.865, 6.219, -14.422], [-2.538, 4.506, -14.412], [-0.043, 7.354, -14.411], [-1.753, 1.436, -14.452], [0.313, 4.349, -14.304], [-3.226, 11.828, -13.9], [-4.771, 8.144, -13.008], [-2.534, 7.269, -12.892], [0.294, 2.166, -12.971], [-0.397, 9.927, -12.704], [-2.923, 9.818, -12.57], [2.146, 4.295, -12.692], [-2.585, 2.388, -12.546], [-6.08, 5.951, -12.36], [-0.696, 4.888, -12.29], [-0.124, 7.404, -12.163], [2.944, 6.459, -12.174], [-3.058, 5.052, -12.103], [-3.11, 6.148, -10.756], [-0.047, 6.505, -10.722], [-6.098, 6.235, -10.733], [3.104, 6.318, -10.546], [1.521, 3.484, -10.416], [-1.438, 3.394, -10.322], [-0.058, 9.515, -10.233], [-3.084, 9.5, -10.163], [-4.61, 8.472, -9.887], [0.073, 2.387, -9.887], [-3.013, 2.415, -9.831], [-1.576, 8.479, -9.739], [-4.586, 6.608, -9.471], [-1.553, 6.607, -9.408], [0.035, 0.535, -9.389], [1.539, 6.663, -9.361], [1.502, 4.742, -8.907], [-1.504, 4.715, -8.891], [-4.584, 4.699, -8.858], [-3.041, 10.841, -8.832], [-3.066, 6.737, -8.121], [-0.001, 6.761, -8.095], [-6.068, 6.751, -8.113], [3.052, 6.773, -8.056], [0.006, 4.824, -7.453], [-3.046, 4.824, -7.429], [3.04, 4.841, -7.424], [-1.525, 10.951, -7.411], [-4.55, 9.062, -7.139], [0.004, 2.932, -7.138], [-3.047, 2.934, -7.118], [-1.527, 9.059, -7.077], [-3.044, 8.075, -6.784], [-6.07, 8.1, -6.792], [-0.006, 8.089, -6.768], [-1.518, 1.986, -6.759], [-3.038, 11.336, -6.271], [-4.558, 5.203, -6.279], [1.516, 5.184, -6.287], [-1.519, 5.187, -6.291], [0.002, 7.591, -5.024], [-1.52, 1.476, -5.021], [-3.042, 7.59, -5.031], [-6.076, 7.61, -5.041], [-3.038, 10.878, -4.484], [-4.557, 4.751, -4.484], [1.519, 4.751, -4.484], [-1.519, 4.751, -4.484], [0.0, 3.757, -4.196], [-4.557, 9.885, -4.196], [-3.038, 3.757, -4.196], [-1.519, 9.885, -4.196], [0.0, 1.848, -3.866], [-4.557, 7.976, -3.866], [1.519, 7.976, -3.866], [-1.519, 7.976, -3.866], [-3.038, 12.213, -3.178], [-4.557, 6.085, -3.178], [1.519, 6.085, -3.178], [-1.519, 6.085, -3.178], [0.0, 8.141, -2.462], [-1.519, 2.013, -2.462], [-3.038, 8.141, -2.462], [-6.076, 8.141, -2.462], [0.0, 6.251, -1.775], [3.038, 6.251, -1.775], [-3.038, 6.251, -1.775], [-6.076, 6.251, -1.775], [0.0, 4.341, -1.445], [3.038, 4.341, -1.445], [-3.038, 4.341, -1.445], [-1.519, 10.469, -1.445], [0.0, 9.476, -1.156], [-1.519, 3.348, -1.156], [-3.038, 9.476, -1.156], [1.519, 3.348, -1.156], [0.0, 0.476, -0.616], [-4.557, 6.604, -0.616], [1.519, 6.604, -0.616], [-1.519, 6.604, -0.616], [0.0, 9.008, 0.616], [-1.519, 2.88, 0.616], [-3.038, 9.008, 0.616], [1.519, 2.88, 0.616], [0.0, 0.008, 1.156], [-4.557, 6.136, 1.156], [1.519, 6.136, 1.156], [-1.519, 6.136, 1.156], [0.0, 5.143, 1.445], [3.038, 5.143, 1.445], [-3.038, 5.143, 1.445], [-6.076, 5.143, 1.445], [0.0, 3.233, 1.775], [-4.557, 9.361, 1.775], [-3.038, 3.233, 1.775], [-1.519, 9.361, 1.775], [0.0, 1.343, 2.462], [-4.557, 7.471, 2.462], [1.519, 7.471, 2.462], [-1.519, 7.471, 2.462], [0.0, 9.527, 3.178], [-1.519, 3.399, 3.178], [-3.038, 9.527, 3.178], [1.519, 3.399, 3.178], [0.0, 7.636, 3.866], [-1.519, 1.509, 3.866], [-3.038, 7.636, 3.866], [-6.076, 7.636, 3.866], [0.0, 5.727, 4.196], [3.038, 5.727, 4.196], [-3.038, 5.727, 4.196], [-6.076, 5.727, 4.196], [-4.557, 4.734, 4.484], [-1.519, 4.734, 4.484], [-3.038, 10.861, 4.484], [1.519, 4.734, 4.484], [0.003, 1.892, 5.008], [-4.549, 8.004, 5.024], [1.514, 8.018, 5.024], [-1.524, 8.002, 5.047], [-4.568, 4.323, 6.301], [-1.531, 4.303, 6.268], [-3.027, 10.432, 6.293], [1.53, 4.292, 6.278], [-0.001, 1.389, 6.747], [-4.542, 7.511, 6.764], [1.509, 7.518, 6.772], [-1.516, 7.525, 6.803], [3.036, 6.565, 7.088], [-6.07, 6.576, 7.118], [-0.003, 6.556, 7.14], [-3.035, 6.577, 7.231], [-3.041, 4.652, 7.432], [0.003, 4.653, 7.422], [3.04, 4.692, 7.45], [-1.522, 10.816, 7.473], [-0.027, 2.724, 8.029], [-4.516, 8.844, 8.072], [-3.08, 2.724, 8.079], [-1.507, 8.826, 8.166], [-1.544, 4.792, 8.789], [1.523, 4.8, 8.847], [-3.013, 10.958, 8.873], [-4.584, 4.8, 8.919], [1.523, 2.83, 9.287], [-2.994, 9.046, 9.392], [-1.593, 2.806, 9.417], [0.068, 8.969, 9.541], [2.97, 7.068, 9.855], [-6.115, 7.126, 9.882], [-0.06, 7.053, 10.016], [-1.534, 5.905, 10.278], [-3.129, 7.116, 10.339], [1.502, 6.033, 10.402], [-4.777, 5.942, 10.404], [4.495, 6.142, 10.37], [0.018, 3.236, 10.424], [-4.524, 9.388, 10.493], [-2.986, 3.186, 10.654], [-1.485, 9.363, 10.679], [0.028, 3.685, 11.981], [-4.471, 9.989, 12.0], [-2.397, 4.506, 12.189], [-3.178, 6.911, 12.195], [-1.518, 9.945, 12.226], [-0.79, 6.838, 12.658], [-3.153, 11.64, 12.753], [1.48, 5.25, 12.829], [-5.002, 5.694, 12.996], [-5.737, 8.291, 12.919], [-0.94, 2.04, 13.206], [1.36, 7.639, 13.607], [-3.048, 8.789, 13.579], [-0.921, 4.787, 13.969], [-0.367, 9.179, 14.138], [-2.734, 6.151, 14.506], [0.592, 0.968, 14.667], [-4.682, 10.116, 14.753], [0.592, 3.483, 15.077], [2.835, 6.364, 15.079], [-2.383, 3.327, 15.265], [-0.005, 6.506, 15.369], [-2.353, 10.923, 15.44], [-4.855, 7.714, 15.522], [-1.85, 8.029, 15.606], [-4.342, 4.865, 15.517], [-0.538, 4.429, 16.866], [1.791, 7.484, 16.844], [2.336, 4.455, 17.034], [0.088, 1.399, 16.953], [-2.412, 5.912, 17.265], [-0.126, 8.991, 17.128], [-3.02, 8.856, 17.387], [-5.232, 5.755, 17.457], [-5.342, 8.225, 17.845], [-3.05, 11.319, 17.777], [0.205, 6.26, 18.147], [-2.083, 3.195, 18.138], [0.523, 3.506, 18.842], [2.817, 6.607, 18.791], [-1.549, 7.697, 18.881], [-3.815, 4.633, 19.001], [-3.911, 7.119, 19.401], [-1.622, 10.208, 19.34], [3.17, 3.917, 19.644], [0.849, 0.805, 19.615], [-1.69, 5.358, 19.981], [0.576, 8.446, 19.972], [1.246, 5.384, 20.089], [-1.095, 2.349, 20.14], [-5.134, 8.179, 21.058], [-2.737, 11.127, 21.159], [-2.087, 8.214, 21.109], [-4.344, 4.969, 21.321], [0.591, 3.494, 21.648], [2.918, 6.548, 21.591], [0.133, 6.301, 21.898], [-2.173, 3.338, 21.983], [-2.21, 5.719, 22.282], [0.075, 8.837, 22.281], [3.234, 3.834, 22.43], [0.972, 0.779, 22.375], [-3.975, 7.22, 22.894], [-1.737, 10.261, 23.159]]}, "structure_relaxed_in_r2scan": {"lattice_angstrom": [[4.557, 6.128, 0.0], [-7.596, 6.128, 0.0], [3.735, -1.526, 38.676]], "species": ["Si", "Si", "Rh", "Rh", "Rh", "Rh", "Rh", "Si", "Si", "Rh", "Si", "Rh", "Rh", "Rh", "Si", "Rh", "Rh", "Si", "Rh", "Si", "Si", "Si", "O", "O", "O", "O", "Ga", "Ga", "Ga", "Ga", "O", "O", "O", "O", "Ga", "Ga", "Ga", "Ga", "O", "O", "O", "O", "O", "O", "O", "O", "Ga", "Ga", "Ga", "Ga", "O", "O", "O", "O", "Ga", "Ga", "Ga", "Ga", "O", "O", "O", "O", "O", "O", "O", "O", "Ga", "Ga", "Ga", "Ga", "O", "O", "O", "O", "Ga", "Ga", "Ga", "Ga", "O", "O", "O", "O", "O", "O", "O", "O", "Ga", "Ga", "Ga", "Ga", "O", "O", "O", "O", "Ga", "Ga", "Ga", "Ga", "O", "O", "O", "O", "O", "O", "O", "O", "Ga", "Ga", "Ga", "Ga", "O", "O", "O", "O", "Ga", "Ga", "Ga", "Ga", "O", "O", "O", "O", "O", "O", "O", "O", "Ga", "Ga", "Ga", "Ga", "O", "O", "O", "O", "Ga", "Ga", "Ga", "Ga", "O", "O", "O", "O", "O", "O", "O", "O", "Ga", "Ga", "Ga", "Ga", "O", "O", "O", "O", "Ga", "Ga", "Ga", "Ga", "O", "O", "O", "O", "O", "O", "O", "O", "Ga", "Ga", "Ga", "Ga", "O", "O", "O", "Ga", "O", "Ga", "Ga", "Ga", "O", "O", "O", "O", "Si", "Si", "Rh", "Si", "Si", "Rh", "Rh", "Rh", "Rh", "Rh", "Rh", "Si", "Rh", "Si", "Rh", "Rh", "Si", "Si", "Rh", "Rh", "Rh", "Rh", "Rh", "Rh", "Si", "Si", "Si", "Si", "Rh", "Rh", "Rh", "Rh", "Rh", "Rh", "Si", "Si", "Rh", "Rh", "Rh", "Rh", "Si", "Si", "Rh", "Rh", "Rh", "Rh", "Rh", "Rh", "Si", "Si", "Si", "Si", "Rh", "Rh", "Rh", "Rh", "Rh", "Rh", "Si", "Si", "Rh", "Rh", "Rh", "Rh"], "cartesian_positions_angstrom": [[-2.323, 6.815, -15.279], [-4.547, 3.675, -15.229], [-5.269, 9.087, -15.058], [-2.294, 9.21, -14.789], [-4.868, 6.257, -14.403], [-2.496, 4.609, -14.39], [-0.022, 7.418, -14.452], [-1.515, 1.489, -14.524], [0.279, 4.255, -14.347], [-3.21, 11.684, -13.811], [-4.726, 8.164, -13.059], [-2.482, 7.266, -12.896], [0.307, 2.066, -13.013], [-0.292, 9.946, -12.696], [-2.754, 9.746, -12.489], [2.076, 4.242, -12.714], [-2.511, 2.357, -12.64], [-6.048, 5.93, -12.343], [-0.673, 4.729, -12.245], [-0.079, 7.376, -12.198], [2.91, 6.387, -12.192], [-2.985, 5.074, -12.058], [-3.077, 6.187, -10.735], [-0.04, 6.529, -10.732], [-6.08, 6.264, -10.718], [3.089, 6.32, -10.552], [1.484, 3.471, -10.415], [-1.464, 3.355, -10.284], [-0.073, 9.516, -10.236], [-3.102, 9.506, -10.142], [-4.625, 8.481, -9.856], [0.051, 2.389, -9.802], [-3.032, 2.42, -9.793], [-1.58, 8.494, -9.699], [-4.582, 6.621, -9.464], [-1.55, 6.622, -9.415], [0.028, 0.537, -9.396], [1.531, 6.669, -9.377], [1.493, 4.752, -8.882], [-1.509, 4.725, -8.865], [-4.584, 4.71, -8.844], [-3.047, 10.854, -8.804], [-3.067, 6.752, -8.108], [-0.007, 6.772, -8.087], [-6.074, 6.757, -8.095], [3.04, 6.781, -8.049], [0.002, 4.84, -7.457], [-3.046, 4.84, -7.439], [3.031, 4.859, -7.43], [-1.526, 10.971, -7.414], [-4.555, 9.081, -7.104], [-0.001, 2.955, -7.08], [-3.048, 2.955, -7.074], [-1.528, 9.08, -7.041], [-3.046, 8.091, -6.787], [-6.075, 8.111, -6.796], [-0.008, 8.101, -6.774], [-1.522, 1.993, -6.762], [-3.042, 11.343, -6.256], [-4.559, 5.208, -6.266], [1.514, 5.194, -6.271], [-1.523, 5.198, -6.276], [0.001, 7.61, -5.017], [-1.521, 1.491, -5.012], [-3.042, 7.611, -5.023], [-6.076, 7.625, -5.03], [-3.038, 10.878, -4.484], [-4.557, 4.751, -4.484], [1.519, 4.751, -4.484], [-1.519, 4.751, -4.484], [0.0, 3.757, -4.196], [-4.557, 9.885, -4.196], [-3.038, 3.757, -4.196], [-1.519, 9.885, -4.196], [0.0, 1.848, -3.866], [-4.557, 7.976, -3.866], [1.519, 7.976, -3.866], [-1.519, 7.976, -3.866], [-3.038, 12.213, -3.178], [-4.557, 6.085, -3.178], [1.519, 6.085, -3.178], [-1.519, 6.085, -3.178], [0.0, 8.141, -2.462], [-1.519, 2.013, -2.462], [-3.038, 8.141, -2.462], [-6.076, 8.141, -2.462], [0.0, 6.251, -1.775], [3.038, 6.251, -1.775], [-3.038, 6.251, -1.775], [-6.076, 6.251, -1.775], [0.0, 4.341, -1.445], [3.038, 4.341, -1.445], [-3.038, 4.341, -1.445], [-1.519, 10.469, -1.445], [0.0, 9.476, -1.156], [-1.519, 3.348, -1.156], [-3.038, 9.476, -1.156], [1.519, 3.348, -1.156], [0.0, 0.476, -0.616], [-4.557, 6.604, -0.616], [1.519, 6.604, -0.616], [-1.519, 6.604, -0.616], [0.0, 9.008, 0.616], [-1.519, 2.88, 0.616], [-3.038, 9.008, 0.616], [1.519, 2.88, 0.616], [0.0, 0.008, 1.156], [-4.557, 6.136, 1.156], [1.519, 6.136, 1.156], [-1.519, 6.136, 1.156], [0.0, 5.143, 1.445], [3.038, 5.143, 1.445], [-3.038, 5.143, 1.445], [-6.076, 5.143, 1.445], [0.0, 3.233, 1.775], [-4.557, 9.361, 1.775], [-3.038, 3.233, 1.775], [-1.519, 9.361, 1.775], [0.0, 1.343, 2.462], [-4.557, 7.471, 2.462], [1.519, 7.471, 2.462], [-1.519, 7.471, 2.462], [0.0, 9.527, 3.178], [-1.519, 3.399, 3.178], [-3.038, 9.527, 3.178], [1.519, 3.399, 3.178], [0.0, 7.636, 3.866], [-1.519, 1.509, 3.866], [-3.038, 7.636, 3.866], [-6.076, 7.636, 3.866], [0.0, 5.727, 4.196], [3.038, 5.727, 4.196], [-3.038, 5.727, 4.196], [-6.076, 5.727, 4.196], [-4.557, 4.734, 4.484], [-1.519, 4.734, 4.484], [-3.038, 10.861, 4.484], [1.519, 4.734, 4.484], [0.003, 1.872, 4.999], [-4.549, 7.987, 5.014], [1.516, 8.0, 5.014], [-1.523, 7.985, 5.035], [-4.561, 4.312, 6.287], [-1.527, 4.295, 6.258], [-3.023, 10.422, 6.278], [1.535, 4.281, 6.263], [0.004, 1.37, 6.748], [-4.541, 7.495, 6.765], [1.516, 7.502, 6.771], [-1.511, 7.51, 6.802], [3.041, 6.543, 7.06], [-6.066, 6.548, 7.084], [0.003, 6.537, 7.099], [-3.03, 6.558, 7.201], [-3.035, 4.636, 7.444], [0.009, 4.638, 7.429], [3.048, 4.672, 7.454], [-1.515, 10.791, 7.474], [-0.014, 2.709, 8.016], [-4.504, 8.825, 8.064], [-3.067, 2.71, 8.063], [-1.504, 8.813, 8.148], [-1.529, 4.783, 8.783], [1.535, 4.781, 8.824], [-3.004, 10.934, 8.855], [-4.565, 4.79, 8.894], [1.534, 2.819, 9.287], [-2.982, 9.03, 9.4], [-1.576, 2.788, 9.412], [0.084, 8.949, 9.534], [2.995, 7.049, 9.84], [-6.104, 7.113, 9.851], [-0.034, 7.04, 9.962], [-1.482, 5.882, 10.306], [-3.102, 7.11, 10.332], [1.519, 6.04, 10.406], [-4.76, 5.942, 10.389], [4.518, 6.134, 10.378], [0.028, 3.223, 10.418], [-4.522, 9.367, 10.49], [-2.971, 3.165, 10.631], [-1.462, 9.353, 10.654], [0.038, 3.636, 11.99], [-4.478, 9.971, 12.0], [-2.379, 4.492, 12.175], [-3.132, 6.91, 12.165], [-1.468, 9.91, 12.209], [-0.791, 6.796, 12.716], [-3.118, 11.602, 12.75], [1.486, 5.227, 12.821], [-4.961, 5.684, 12.933], [-5.744, 8.242, 12.925], [-0.944, 2.052, 13.269], [1.37, 7.594, 13.674], [-3.023, 8.791, 13.536], [-0.945, 4.774, 13.986], [-0.341, 9.152, 14.153], [-2.76, 6.154, 14.524], [0.635, 0.958, 14.682], [-4.68, 10.148, 14.698], [0.605, 3.507, 15.082], [2.871, 6.354, 15.141], [-2.396, 3.322, 15.282], [-0.049, 6.524, 15.389], [-2.367, 10.897, 15.463], [-4.813, 7.827, 15.546], [-1.895, 8.062, 15.622], [-4.355, 4.847, 15.531], [-0.479, 4.426, 16.901], [1.732, 7.477, 16.836], [2.336, 4.405, 17.044], [0.142, 1.466, 16.967], [-2.422, 5.903, 17.328], [-0.152, 9.03, 17.151], [-3.005, 8.855, 17.456], [-5.226, 5.845, 17.433], [-5.286, 8.225, 17.941], [-3.058, 11.363, 17.712], [0.171, 6.283, 18.185], [-2.074, 3.185, 18.085], [0.543, 3.492, 18.921], [2.829, 6.602, 18.759], [-1.572, 7.703, 18.958], [-3.812, 4.642, 18.977], [-3.845, 7.063, 19.577], [-1.611, 10.321, 19.304], [3.208, 3.941, 19.628], [0.85, 0.793, 19.598], [-1.644, 5.179, 19.978], [0.519, 8.504, 19.942], [1.276, 5.399, 20.1], [-1.168, 2.365, 20.138], [-5.341, 8.32, 20.955], [-2.76, 11.131, 21.207], [-2.162, 8.534, 21.138], [-4.458, 4.908, 21.354], [0.445, 3.572, 21.716], [2.843, 6.578, 21.595], [0.037, 6.379, 21.809], [-2.297, 3.334, 21.984], [-2.264, 5.718, 22.211], [-0.018, 8.849, 22.327], [3.132, 3.865, 22.417], [0.898, 0.823, 22.385], [-4.038, 7.246, 22.636], [-1.869, 10.305, 23.284]]}}, {"contact_face": "(101)", "contact_strains_percent": [6.9, -3.1], "area_angstrom2": 74.5, "formula": "Ga64O96Rh43Si25", "electron_barrier_eV": 0.8, "hole_barrier_eV": 3.38, "interface_energy_J_per_m2": 1.54, "rough_electron_barriers_at_the_semiconductors_upper_and_lower_faces_from_the_field_in_its_middle_eV": [0.97, 0.64], "k_mesh": [4, 4, 1], "largest_force_eV_per_angstrom": 0.114, "relaxation_settled": true, "thickest_mixed_layer_angstrom": 0.0, "contact_atoms": 68, "contact_atoms_over_3.6_angstrom_from_the_semiconductors": 43, "structure_from_the_learned_potential": {"lattice_angstrom": [[4.557, 6.128, 0.0], [-7.596, 6.128, 0.0], [2.786, 2.219, 35.583]], "species": ["Rh", "Rh", "Rh", "Rh", "Rh", "Si", "Rh", "Si", "Rh", "Rh", "Rh", "Rh", "Si", "Rh", "Rh", "Si", "Si", "Rh", "Rh", "Si", "Si", "O", "O", "O", "O", "Ga", "Ga", "Ga", "Ga", "O", "O", "O", "O", "Ga", "Ga", "Ga", "Ga", "O", "O", "O", "O", "O", "O", "O", "O", "Ga", "Ga", "Ga", "Ga", "O", "O", "O", "O", "Ga", "Ga", "Ga", "Ga", "O", "O", "O", "O", "O", "O", "O", "O", "Ga", "Ga", "Ga", "Ga", "O", "O", "O", "O", "Ga", "Ga", "Ga", "Ga", "O", "O", "O", "O", "O", "O", "O", "O", "Ga", "Ga", "Ga", "Ga", "O", "O", "O", "O", "Ga", "Ga", "Ga", "Ga", "O", "O", "O", "O", "O", "O", "O", "O", "Ga", "Ga", "Ga", "Ga", "O", "O", "O", "O", "Ga", "Ga", "Ga", "Ga", "O", "O", "O", "O", "O", "O", "O", "O", "Ga", "Ga", "Ga", "Ga", "O", "O", "O", "O", "Ga", "Ga", "Ga", "Ga", "O", "O", "O", "O", "O", "O", "O", "O", "Ga", "Ga", "Ga", "Ga", "O", "O", "O", "O", "Ga", "Ga", "Ga", "Ga", "O", "O", "O", "O", "O", "O", "O", "O", "Ga", "Ga", "Ga", "Ga", "O", "O", "O", "O", "Ga", "Ga", "Ga", "Ga", "O", "O", "O", "O", "Si", "Si", "Rh", "Si", "Rh", "Rh", "Rh", "Si", "Rh", "Rh", "Rh", "Si", "Si", "Rh", "Rh", "Rh", "Rh", "Rh", "Rh", "Si", "Si", "Si", "Si", "Rh", "Rh", "Rh", "Rh", "Rh", "Rh", "Si", "Si", "Rh", "Rh", "Rh", "Rh", "Si", "Si", "Rh", "Rh", "Rh", "Rh", "Rh", "Rh", "Si", "Si", "Si", "Si"], "cartesian_positions_angstrom": [[2.233, 7.563, -15.082], [-0.15, 4.122, -15.086], [-4.791, 5.6, -14.833], [-2.556, 8.803, -14.668], [0.171, 9.084, -14.373], [0.215, 6.524, -14.259], [-2.162, 6.064, -14.244], [-2.178, 3.653, -13.898], [-2.792, 11.606, -13.927], [-5.206, 8.119, -13.897], [2.067, 5.066, -13.931], [-0.406, 2.001, -13.217], [-1.38, 9.85, -12.769], [-0.63, 7.549, -12.348], [-3.868, 4.783, -12.335], [1.3, 3.497, -12.449], [-3.024, 7.286, -12.392], [-0.67, 4.663, -12.268], [-3.706, 9.6, -12.354], [-5.789, 6.364, -12.413], [3.238, 6.172, -12.318], [-3.137, 6.454, -10.856], [-0.106, 6.254, -10.734], [-6.047, 6.432, -10.767], [3.052, 6.248, -10.696], [-1.458, 3.402, -10.326], [0.074, 9.552, -10.299], [-3.016, 9.466, -10.089], [1.57, 3.321, -10.083], [1.576, 8.477, -9.977], [-1.434, 8.502, -9.811], [-0.002, 2.348, -9.769], [-4.531, 8.488, -9.551], [1.467, 6.611, -9.517], [-1.498, 6.589, -9.446], [-4.561, 6.606, -9.431], [-0.003, 0.5, -9.417], [-4.544, 4.725, -8.891], [-1.555, 4.693, -8.875], [1.52, 4.725, -8.848], [-3.0, 10.865, -8.837], [-3.006, 6.746, -8.128], [0.01, 6.748, -8.111], [3.019, 6.747, -8.124], [-6.074, 6.744, -8.091], [-3.026, 4.822, -7.444], [-0.004, 4.842, -7.418], [-1.517, 10.972, -7.402], [3.029, 4.869, -7.388], [-3.043, 2.923, -7.162], [-1.528, 9.068, -7.121], [0.007, 2.943, -7.098], [-4.553, 9.101, -7.013], [-3.042, 8.079, -6.785], [-0.005, 8.089, -6.794], [-1.52, 1.959, -6.803], [-6.07, 8.091, -6.769], [-3.036, 11.36, -6.265], [-4.543, 5.193, -6.286], [1.506, 5.228, -6.265], [-1.521, 5.197, -6.28], [-0.002, 7.613, -5.036], [-1.522, 1.486, -5.042], [-3.036, 7.59, -5.031], [-6.077, 7.588, -5.023], [-3.038, 10.878, -4.484], [-4.557, 4.751, -4.484], [1.519, 4.751, -4.484], [-1.519, 4.751, -4.484], [0.0, 3.757, -4.196], [-4.557, 9.885, -4.196], [-3.038, 3.757, -4.196], [-1.519, 9.885, -4.196], [0.0, 1.848, -3.866], [-4.557, 7.976, -3.866], [1.519, 7.976, -3.866], [-1.519, 7.976, -3.866], [-3.038, 12.213, -3.178], [-4.557, 6.085, -3.178], [1.519, 6.085, -3.178], [-1.519, 6.085, -3.178], [0.0, 8.141, -2.462], [-1.519, 2.013, -2.462], [-3.038, 8.141, -2.462], [-6.076, 8.141, -2.462], [0.0, 6.251, -1.775], [3.038, 6.251, -1.775], [-3.038, 6.251, -1.775], [-6.076, 6.251, -1.775], [0.0, 4.341, -1.445], [3.038, 4.341, -1.445], [-3.038, 4.341, -1.445], [-1.519, 10.469, -1.445], [0.0, 9.476, -1.156], [-1.519, 3.348, -1.156], [-3.038, 9.476, -1.156], [1.519, 3.348, -1.156], [0.0, 0.476, -0.616], [-4.557, 6.604, -0.616], [1.519, 6.604, -0.616], [-1.519, 6.604, -0.616], [0.0, 9.008, 0.616], [-1.519, 2.88, 0.616], [-3.038, 9.008, 0.616], [1.519, 2.88, 0.616], [0.0, 0.008, 1.156], [-4.557, 6.136, 1.156], [1.519, 6.136, 1.156], [-1.519, 6.136, 1.156], [0.0, 5.143, 1.445], [3.038, 5.143, 1.445], [-3.038, 5.143, 1.445], [-6.076, 5.143, 1.445], [0.0, 3.233, 1.775], [-4.557, 9.361, 1.775], [-3.038, 3.233, 1.775], [-1.519, 9.361, 1.775], [0.0, 1.343, 2.462], [-4.557, 7.471, 2.462], [1.519, 7.471, 2.462], [-1.519, 7.471, 2.462], [0.0, 9.527, 3.178], [-1.519, 3.399, 3.178], [-3.038, 9.527, 3.178], [1.519, 3.399, 3.178], [0.0, 7.636, 3.866], [-1.519, 1.509, 3.866], [-3.038, 7.636, 3.866], [-6.076, 7.636, 3.866], [0.0, 5.727, 4.196], [3.038, 5.727, 4.196], [-3.038, 5.727, 4.196], [-6.076, 5.727, 4.196], [-4.557, 4.734, 4.484], [-1.519, 4.734, 4.484], [-3.038, 10.861, 4.484], [1.519, 4.734, 4.484], [0.005, 1.899, 5.017], [-4.556, 8.009, 5.036], [1.514, 8.013, 5.035], [-1.518, 8.001, 5.022], [-4.559, 4.276, 6.262], [-1.517, 4.309, 6.291], [-3.044, 10.398, 6.272], [1.522, 4.301, 6.296], [0.008, 1.399, 6.764], [-1.517, 7.515, 6.77], [1.522, 7.513, 6.789], [-4.554, 7.528, 6.793], [3.048, 6.537, 7.032], [-3.037, 6.552, 7.135], [-6.074, 6.543, 7.106], [0.001, 6.556, 7.159], [-3.051, 4.648, 7.407], [-1.52, 10.759, 7.405], [3.039, 4.664, 7.441], [0.013, 4.66, 7.456], [-1.513, 8.852, 8.062], [0.006, 2.741, 8.069], [-3.061, 2.736, 8.099], [-4.548, 8.858, 8.127], [-4.521, 4.77, 8.817], [-3.057, 10.912, 8.834], [-1.5, 4.762, 8.892], [1.509, 4.776, 8.961], [-1.551, 2.851, 9.407], [1.52, 2.86, 9.403], [-0.006, 8.95, 9.431], [-3.027, 9.022, 9.474], [2.983, 7.098, 9.62], [-3.04, 7.138, 9.882], [-6.055, 7.078, 9.792], [0.058, 7.06, 9.961], [-4.538, 6.011, 10.203], [-1.49, 6.081, 10.23], [-3.097, 12.236, 10.175], [1.611, 6.11, 10.439], [-1.505, 9.388, 10.531], [-0.029, 2.999, 10.649], [-4.587, 9.35, 10.736], [-3.019, 3.169, 10.748], [-0.037, 2.103, 12.038], [2.676, 3.987, 12.154], [-2.936, 6.159, 12.234], [-3.0, 3.772, 12.336], [-5.89, 6.351, 12.315], [-0.833, 9.391, 12.377], [3.529, 6.088, 12.494], [-0.841, 7.069, 12.946], [0.972, 5.581, 13.381], [1.418, 2.789, 13.619], [-1.426, 2.673, 13.752], [-2.183, 10.726, 13.738], [-4.501, 7.316, 13.963], [-4.356, 4.893, 14.181], [-2.405, 8.276, 14.333], [0.556, 8.275, 14.533], [-1.719, 5.462, 14.543], [-4.296, 10.432, 14.696], [-7.089, 6.721, 14.82], [0.023, 3.988, 15.084], [2.534, 6.746, 14.778], [-1.14, 7.289, 16.049], [-3.444, 4.146, 16.13], [-4.002, 6.916, 16.192], [-1.719, 10.342, 16.156], [0.797, 5.845, 16.308], [-1.518, 2.65, 16.561], [1.437, 2.712, 16.506], [3.554, 5.966, 16.829], [-3.869, 9.469, 16.882], [-6.253, 6.481, 17.141], [-1.813, 5.359, 17.325], [0.418, 8.455, 17.431], [-2.198, 8.098, 17.968], [-4.522, 5.016, 18.159], [-0.08, 3.896, 18.135], [2.131, 7.053, 18.315], [2.188, 4.468, 18.48], [-0.023, 1.48, 18.809], [-4.74, 7.798, 18.82], [-2.62, 10.677, 18.872], [0.031, 6.234, 19.245], [-2.278, 3.337, 19.241], [-2.787, 6.144, 19.324], [-0.579, 9.18, 19.44], [-4.332, 9.719, 20.314], [-6.016, 6.229, 20.034]]}, "structure_relaxed_in_r2scan": {"lattice_angstrom": [[4.557, 6.128, 0.0], [-7.596, 6.128, 0.0], [2.853, 2.219, 35.6]], "species": ["Rh", "Rh", "Rh", "Rh", "Rh", "Si", "Rh", "Si", "Rh", "Rh", "Rh", "Rh", "Si", "Rh", "Rh", "Si", "Si", "Rh", "Rh", "Si", "Si", "O", "O", "O", "O", "Ga", "Ga", "Ga", "Ga", "O", "O", "O", "O", "Ga", "Ga", "Ga", "Ga", "O", "O", "O", "O", "O", "O", "O", "O", "Ga", "Ga", "Ga", "Ga", "O", "O", "O", "O", "Ga", "Ga", "Ga", "Ga", "O", "O", "O", "O", "O", "O", "O", "O", "Ga", "Ga", "Ga", "Ga", "O", "O", "O", "O", "Ga", "Ga", "Ga", "Ga", "O", "O", "O", "O", "O", "O", "O", "O", "Ga", "Ga", "Ga", "Ga", "O", "O", "O", "O", "Ga", "Ga", "Ga", "Ga", "O", "O", "O", "O", "O", "O", "O", "O", "Ga", "Ga", "Ga", "Ga", "O", "O", "O", "O", "Ga", "Ga", "Ga", "Ga", "O", "O", "O", "O", "O", "O", "O", "O", "Ga", "Ga", "Ga", "Ga", "O", "O", "O", "O", "Ga", "Ga", "Ga", "Ga", "O", "O", "O", "O", "O", "O", "O", "O", "Ga", "Ga", "Ga", "Ga", "O", "O", "O", "O", "Ga", "Ga", "Ga", "Ga", "O", "O", "O", "O", "O", "O", "O", "O", "Ga", "Ga", "Ga", "Ga", "O", "O", "O", "O", "Ga", "Ga", "Ga", "Ga", "O", "O", "O", "O", "Si", "Si", "Rh", "Si", "Rh", "Rh", "Rh", "Si", "Rh", "Rh", "Rh", "Si", "Si", "Rh", "Rh", "Rh", "Rh", "Rh", "Rh", "Si", "Si", "Si", "Si", "Rh", "Rh", "Rh", "Rh", "Rh", "Rh", "Si", "Si", "Rh", "Rh", "Rh", "Rh", "Si", "Si", "Rh", "Rh", "Rh", "Rh", "Rh", "Rh", "Si", "Si", "Si", "Si"], "cartesian_positions_angstrom": [[2.189, 7.544, -15.106], [-0.161, 4.252, -15.073], [-4.794, 5.632, -14.814], [-2.576, 8.797, -14.625], [0.185, 9.084, -14.375], [0.194, 6.568, -14.239], [-2.16, 6.067, -14.221], [-2.152, 3.627, -13.916], [-2.791, 11.585, -13.878], [-5.22, 8.134, -13.876], [2.077, 5.084, -13.898], [-0.39, 2.026, -13.303], [-1.376, 9.859, -12.767], [-0.67, 7.588, -12.321], [-3.862, 4.8, -12.308], [1.261, 3.509, -12.452], [-3.032, 7.293, -12.374], [-0.708, 4.671, -12.251], [-3.735, 9.605, -12.324], [-5.77, 6.356, -12.401], [3.242, 6.263, -12.331], [-3.134, 6.444, -10.842], [-0.104, 6.252, -10.714], [-6.039, 6.436, -10.752], [3.057, 6.283, -10.7], [-1.459, 3.391, -10.316], [0.07, 9.537, -10.299], [-3.002, 9.473, -10.084], [1.586, 3.32, -10.087], [1.574, 8.478, -9.938], [-1.436, 8.498, -9.784], [0.008, 2.362, -9.73], [-4.516, 8.488, -9.54], [1.462, 6.608, -9.529], [-1.496, 6.59, -9.439], [-4.558, 6.612, -9.427], [-0.001, 0.511, -9.421], [-4.543, 4.726, -8.876], [-1.55, 4.695, -8.848], [1.525, 4.728, -8.836], [-3.001, 10.875, -8.82], [-3.006, 6.75, -8.11], [0.013, 6.752, -8.098], [3.025, 6.755, -8.112], [-6.072, 6.754, -8.081], [-3.025, 4.831, -7.446], [-0.004, 4.852, -7.424], [-1.514, 10.984, -7.409], [3.032, 4.884, -7.398], [-3.042, 2.936, -7.122], [-1.525, 9.081, -7.088], [0.006, 2.958, -7.065], [-4.553, 9.114, -6.998], [-3.042, 8.093, -6.788], [-0.003, 8.094, -6.795], [-1.518, 1.967, -6.805], [-6.069, 8.105, -6.775], [-3.033, 11.359, -6.256], [-4.543, 5.195, -6.275], [1.509, 5.226, -6.258], [-1.52, 5.201, -6.267], [-0.002, 7.625, -5.028], [-1.522, 1.499, -5.032], [-3.036, 7.607, -5.025], [-6.076, 7.605, -5.018], [-3.038, 10.878, -4.484], [-4.557, 4.751, -4.484], [1.519, 4.751, -4.484], [-1.519, 4.751, -4.484], [0.0, 3.757, -4.196], [-4.557, 9.885, -4.196], [-3.038, 3.757, -4.196], [-1.519, 9.885, -4.196], [0.0, 1.848, -3.866], [-4.557, 7.976, -3.866], [1.519, 7.976, -3.866], [-1.519, 7.976, -3.866], [-3.038, 12.213, -3.178], [-4.557, 6.085, -3.178], [1.519, 6.085, -3.178], [-1.519, 6.085, -3.178], [0.0, 8.141, -2.462], [-1.519, 2.013, -2.462], [-3.038, 8.141, -2.462], [-6.076, 8.141, -2.462], [0.0, 6.251, -1.775], [3.038, 6.251, -1.775], [-3.038, 6.251, -1.775], [-6.076, 6.251, -1.775], [0.0, 4.341, -1.445], [3.038, 4.341, -1.445], [-3.038, 4.341, -1.445], [-1.519, 10.469, -1.445], [0.0, 9.476, -1.156], [-1.519, 3.348, -1.156], [-3.038, 9.476, -1.156], [1.519, 3.348, -1.156], [0.0, 0.476, -0.616], [-4.557, 6.604, -0.616], [1.519, 6.604, -0.616], [-1.519, 6.604, -0.616], [0.0, 9.008, 0.616], [-1.519, 2.88, 0.616], [-3.038, 9.008, 0.616], [1.519, 2.88, 0.616], [0.0, 0.008, 1.156], [-4.557, 6.136, 1.156], [1.519, 6.136, 1.156], [-1.519, 6.136, 1.156], [0.0, 5.143, 1.445], [3.038, 5.143, 1.445], [-3.038, 5.143, 1.445], [-6.076, 5.143, 1.445], [0.0, 3.233, 1.775], [-4.557, 9.361, 1.775], [-3.038, 3.233, 1.775], [-1.519, 9.361, 1.775], [0.0, 1.343, 2.462], [-4.557, 7.471, 2.462], [1.519, 7.471, 2.462], [-1.519, 7.471, 2.462], [0.0, 9.527, 3.178], [-1.519, 3.399, 3.178], [-3.038, 9.527, 3.178], [1.519, 3.399, 3.178], [0.0, 7.636, 3.866], [-1.519, 1.509, 3.866], [-3.038, 7.636, 3.866], [-6.076, 7.636, 3.866], [0.0, 5.727, 4.196], [3.038, 5.727, 4.196], [-3.038, 5.727, 4.196], [-6.076, 5.727, 4.196], [-4.557, 4.734, 4.484], [-1.519, 4.734, 4.484], [-3.038, 10.861, 4.484], [1.519, 4.734, 4.484], [-0.003, 1.879, 5.01], [-4.559, 8.006, 5.018], [1.513, 7.99, 5.031], [-1.521, 7.993, 5.011], [-4.561, 4.265, 6.255], [-1.538, 4.295, 6.279], [-3.056, 10.412, 6.263], [1.499, 4.307, 6.281], [-0.013, 1.38, 6.766], [-1.541, 7.517, 6.771], [1.496, 7.506, 6.799], [-4.569, 7.522, 6.783], [3.022, 6.536, 7.06], [-3.056, 6.532, 7.063], [-6.086, 6.525, 7.031], [-0.028, 6.543, 7.123], [-3.065, 4.639, 7.431], [-1.526, 10.756, 7.411], [3.02, 4.655, 7.434], [-0.022, 4.647, 7.458], [-1.533, 8.86, 8.045], [-0.05, 2.726, 8.055], [-3.086, 2.714, 8.123], [-4.58, 8.876, 8.079], [-4.552, 4.766, 8.821], [-3.073, 10.918, 8.827], [-1.549, 4.745, 8.887], [1.449, 4.766, 8.912], [-1.591, 2.818, 9.434], [1.483, 2.847, 9.357], [-0.049, 8.96, 9.444], [-3.059, 9.034, 9.46], [2.941, 7.066, 9.744], [-3.094, 7.152, 9.716], [-6.101, 7.095, 9.662], [-0.014, 7.064, 9.923], [-4.576, 6.092, 10.19], [-1.595, 6.117, 10.215], [-3.076, 12.223, 10.208], [1.5, 6.078, 10.421], [-1.554, 9.323, 10.543], [-0.047, 2.97, 10.638], [-4.636, 9.39, 10.675], [-3.054, 3.134, 10.797], [0.02, 2.081, 12.024], [2.644, 4.091, 12.062], [-2.896, 6.044, 12.296], [-2.925, 3.691, 12.396], [-5.741, 6.219, 12.384], [-0.805, 9.435, 12.38], [3.744, 6.028, 12.624], [-0.828, 7.027, 12.913], [1.03, 5.556, 13.264], [1.495, 2.785, 13.57], [-1.334, 2.593, 13.775], [-2.159, 10.687, 13.82], [-4.453, 7.283, 14.002], [-4.296, 4.813, 14.252], [-2.354, 8.249, 14.309], [0.595, 8.189, 14.459], [-1.592, 5.406, 14.549], [-4.297, 10.337, 14.742], [-6.892, 6.748, 14.858], [0.136, 3.959, 15.085], [2.579, 6.667, 14.758], [-1.104, 7.275, 16.051], [-3.348, 4.148, 16.196], [-3.906, 6.902, 16.218], [-1.684, 10.267, 16.208], [0.874, 5.832, 16.312], [-1.434, 2.642, 16.584], [1.485, 2.696, 16.547], [3.646, 5.94, 16.795], [-3.841, 9.472, 16.958], [-6.159, 6.437, 17.151], [-1.73, 5.349, 17.369], [0.483, 8.436, 17.393], [-2.143, 8.073, 18.012], [-4.445, 5.009, 18.199], [0.002, 3.865, 18.144], [2.21, 7.049, 18.286], [2.262, 4.515, 18.553], [0.054, 1.44, 18.794], [-4.689, 7.775, 18.837], [-2.545, 10.669, 18.866], [0.099, 6.247, 19.272], [-2.252, 3.325, 19.265], [-2.73, 6.144, 19.38], [-0.485, 9.148, 19.437], [-4.182, 9.62, 20.3], [-5.964, 6.212, 20.05]]}}], "notes_on_the_results": {"notes": ["the search could add or remove atoms at the chemical potentials given, as if from a reservoir, and the interface energy includes what that gained; had the two crystals been their only source, with pure elements left over, the same cells would give 1.95 J/m², or less if those elements reacted in turn", "the valence edge is the highest level on the k-mesh, without spin–orbit coupling, so the gap and the hole barrier may be a little over this method's converged values"]}, "run_times": ["structure search with the learned potential PET-MAD, 2 runs (228 to 246 atoms): 832 to 1,869 s each on 16 vCPUs (AMD EPYC, Intel Xeon).", "r²SCAN relaxation, 2 runs (228 to 246 atoms): 518 to 921 s each on 16 vCPUs (Intel Xeon).", "r²SCAN single point (246 atoms): 709 s on 60 vCPUs (AMD EPYC).", "r²SCAN single point (228 atoms): 215 s on 60 vCPUs (AMD EPYC)."]}